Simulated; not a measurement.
{"formula": "KNaMgCl4", "space_group": "P2_1/m", "property": "refractive index and optical absorption", "method": {"name": "r²SCAN+rVV10 by independent particles, moved to HSE06's gap, without excitons, local fields, phonons or spin–orbit coupling", "program": "dft", "known_error": "In our tests on 54 crystals with direct gaps over 1.2 eV, it missed the refractive index measured below the gap by 3% on average, while Abbe numbers were about a quarter too high, and absorption near the edge was often only half the measured."}, "notes": ["The onsets rest on HSE06's gap, which is too narrow in such halides, and leave out excitons, which lower a real edge and so take back part of that error. In our tests on five, that gap lay from 1.5 eV under the measured edge of absorption to 0.3 above it.", "The remaining notes are on the crystal's structure and ground state.", "The gap of a halide in r²SCAN+rVV10 is typically 25 to 35% too narrow, by our tests."], "values": {"refractive_index_at_long_wavelengths": 1.58, "electronic_permittivity": 2.49, "refractive_index_at_589_nm": 1.6, "birefringence_at_long_wavelengths": 0.008, "birefringence_at_589_nm": 0.008, "abbe_number": 50, "onset_of_direct_absorption_at_1_per_μm_eV": 6.42, "onset_above_band_gap_eV": 0.07, "onset_of_direct_absorption_at_10_per_μm_eV": 7.29, "direct_absorption_at_589_nm_per_μm": 0, "efficiency_of_an_ideal_solar_cell_0.5_μm_thick_by_direct_absorption_percent": 0.0}, "structure": {"cell": {"a": 6.804, "b": 6.919, "c": 8.257, "beta": 106.84}, "sites": [["K", "2e", 0.2395, 0.25, 0.052], ["Na", "2e", 0.214, 0.25, 0.5551], ["Mg", "2e", 0.7546, 0.25, 0.6725], ["Cl", "2e", 0.5323, 0.25, 0.4034], ["Cl", "2e", 0.5636, 0.25, 0.8625], ["Cl", "4f", 0.0059, 0.4985, 0.2746]], "relaxed_in": "r²SCAN+rVV10", "starting_structure": "a calculated one from the Alexandria database"}, "ground_state": {"method": "r²SCAN+rVV10", "program": "dft", "energy_above_hull_meV_per_atom": 81, "magnetic_order": "none"}, "notes_on_the_results": {"notes": ["Every transition is moved up by 0.70 eV, which makes the least direct gap 6.35 eV, as in HSE06. That is also its band gap.", "The transition across r²SCAN+rVV10's least direct gap, at Γ, is allowed: its Kane energy 2|p|²/m is 2.36 eV, as a mean over polarisations.", "Some polarisation reaches 1 per μm at 6.36 eV, and at 6.80 eV all of them do, a spread of 0.45 eV. The first polarisation lies along b and the last nearly perpendicular to the ab plane, 90° apart.", "Up to 13 eV, the mean ε₂, smoothed by 0.1 eV, has a peak of 4.1 at 10.8 eV."]}, "run_times": {"this_property": ["HSE06 single point with band energies (14 atoms, 18 k-points, bands at 7 k-points): 20 s on 16 vCPUs (Intel Xeon).", "r²SCAN+rVV10 single point with independent-particle optics (14 atoms, 48 k-points, 24-point k-mesh for the optics, 129 bands, k·p interpolation between the k-points): 1.7 min on 4 vCPUs (Intel Xeon).", "r²SCAN+rVV10 single point with independent-particle optics (14 atoms, 48 k-points, 1 k-point for the optics, 43 empty bands): 46 s on 4 vCPUs (Intel Xeon).", "Together these used 15 vCPU-minutes."]}}